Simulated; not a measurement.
{"formula": "Y3CuAu2", "space_group": "P-3m1", "property": "optical response and colour of a metal", "method": {"name": "r²SCAN", "program": "dft", "known_error": "In our tests on 21 metals, its reflectance near 633 nm missed the measured one by 4 percentage points in the median, but by 19 to 28 in copper, TiN and AuAl₂, and in an earlier test by 38 in VN."}, "notes": ["The spectrum is that of independent particles, without local fields or spin–orbit coupling. The free electrons' damping isn't calculated, but taken as 0.1 eV. The transitions between bands are smeared by 0.1 eV, and their lifetimes, which would smooth peaks and dips, are left out.", "A reflectance is a flat surface's at normal incidence, and the colour is that of its mirror reflection in daylight. They and ε are means over polarisations. The film is free-standing and has that mean ε, and the sunlight is AM1.5G. The sphere is far smaller than the wavelength, and a value for a range is a mean over photon energy. The dip is the lowest clear local minimum from 390 to 750 nm, and its place is only rough.", "r²SCAN puts the filled d bands of Au too high, so any transitions from them begin too low, in a true metal by some tenths of an eV.", "The lowest plasmon is taken as the first energy at which ε₁ rises through zero with an ε₂ under 2, or under 5 if that zero is sharp. The strongest peak of energy loss can lie far higher. Over 8 eV ε₁ often grazes zero, so the plasmon can be many eV wide, and another zero could have counted. Its energy hasn't been tested against measurement."], "values": {"unscreened_plasma_energy_of_free_electrons_eV": 4.47, "least_unscreened_plasma_energy_over_polarisations_eV": 4.32, "polarisation_of_plasmon_and_onset": "none, as they are those of the mean ε", "lowest_plasmon_eV": 12.01, "interband_onset_eV": null, "reflectance_percent": {"450 nm": 31, "550 nm": 32, "633 nm": 53, "650 nm": 57}, "permittivity_at_633_nm": {"ε1": -3.8, "ε2": 5.2}, "dip_in_reflectance": {"wavelength_nm": 530, "reflectance_percent": 30}, "interband_ε2": {"0.5 eV": 64, "0.75 eV": 50, "1 eV": 27, "1.25 eV": 12, "1.5 eV": 6.4, "2 eV": 5.0, "3 eV": 7.0, "5 eV": 7.0}, "plasmonic_quality_−ε1/ε2_at_633_nm": 0.72, "colour_CIELAB": {"L*": 67, "a*": 14, "b*": 7, "C*": 15}, "sunlight_absorbed_by_an_opaque_piece_percent": 38, "daylight_through_a_10_nm_film_percent": 57, "width_of_hyperbolic_range_eV": 0.0, "absorption_of_a_small_sphere_in_water_um2_per_um3": {"400 to 700 nm": 30, "700 to 1350 nm": 6.4}, "mean_interband_ε2_from_800_to_2500_nm": 30}, "structure": {"cell": {"a": 5.017, "c": 12.33}, "sites": [["Y", "2c", 0, 0, 0.2466], ["Y", "2d", "1/3", "2/3", 0.0816], ["Y", "2d", "1/3", "2/3", 0.5853], ["Cu", "2d", "1/3", "2/3", 0.8316], ["Au", "1a", 0, 0, 0], ["Au", "1b", 0, 0, 0.5], ["Au", "2d", "1/3", "2/3", 0.325]], "relaxed_in": "r²SCAN", "starting_structure": "a calculated one from the Alexandria database"}, "ground_state": {"method": "r²SCAN", "program": "dft", "energy_above_hull_meV_per_atom": 34, "magnetic_order": "none"}, "notes_on_the_results": {"notes": ["The free electrons' plasma energy is 4.47 eV (4.6 across c and 4.3 along c). The mean ε₁ first rises through zero at 2.25 eV, but with an ε₂ of 5.4 that is too damped to count as a plasmon. The lowest zero that is sharp, or has little loss, is the plasmon at 12.01 eV.", "Up to 8 eV, the mean ε₂ of the transitions between bands has local peaks of 9.8 at 3.9 eV and 7.5 at 5.8 eV. It is already over 1 at 0.3 eV, the lowest energy that is looked at, so no onset is given. A clear window, in which it stays under 1 just above the plasmon, is looked for only where the plasmon lies under 5 eV.", "Between 0.5 and 5 eV, a small sphere of it in water absorbs with its most prominent peak at 2.00 eV, where its cross-section for each volume is 41 μm² per μm³ and ε is −3.1 + 5.2i. By 5 eV that cross-section has risen further, to 69. The sphere's plasmon needs ε₁ near −3.5 and a small ε₂.", "From 4.64 eV to 4.69 eV, ε₁ is negative for one polarisation and positive for another. But to count as hyperbolic it has to be larger in size than ε₂ in both, and no such range is 0.05 eV wide. Within that stretch it comes nearest at 4.66 eV, where ε is 0.22 + 9.0i across c and −0.22 + 9.1i along c."]}, "run_times": {"this_property": ["r²SCAN single point with independent-particle optics (12 atoms, 243 k-points, 197 bands, k·p interpolation between the k-points): 3.0 min on 4 vCPUs (AMD EPYC)."]}}